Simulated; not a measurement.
{"what": "Modifying a surface, as before an etch: added H, on bare β-Si₃N₄(10-10)", "coverage": "12 H atoms in the cell, which is 9.1 per nm², or 2 for each (1×1) cell of the unreconstructed face", "series": "The coverage changes, through 2, 4, 6, 8, 12 and 18 in the cell.", "method": "Plane-wave PAW DFT in our DFT code, with a smooth cutoff centred on 570 eV, a Γ-centred 2×2 mesh, a dipole correction, and Gaussian smearing of 0.02 eV, extrapolated to zero. Slabs and gases were relaxed in r²SCAN+rVV10. RPBE, rev-vdW-DF2 and HSE06 are single points on the r²SCAN+rVV10 structures and lattice, and of those only rev-vdW-DF2 has dispersion. The cell keeps the untreated lattice, so a modified layer can be strained. Energies have no zero-point, thermal or spin–orbit terms, and none is a barrier. Each slab's energy had a search for lower electronic states, spin-polarised ones included (a lighter one in HSE06). Each gas is the lowest of a few shapes, in each functional's own lowest spin, which needn't be the measured ground state.", "starting_surface": "H₁₂N₄₈Si₃₆, over 132.4 Å². The slab was cut from the bulk crystal, with six planes of Si. Its lowest layers are held at the bulk's places, and their cut bonds are capped with H. Its top was annealed with the learned potential PET-MAD-S 1.6, and r²SCAN+rVV10 then chose among several forms. This is the cleaved face, on which half of the threefold Si atoms have sunk towards a fourth N. It has states in the gap.", "search": "Basin hopping with short anneals, on the learned potentials PET-MAD-XS and PET-MAD-S (1.6), which have no spin, tried 16,426 structures, with the added atoms on the surface, in its bonds and beneath it. From the lowest, 200 more were tried on another learned potential. The lowest structures at a lower coverage (repeated at other sites) and at a neighbouring coverage (after a further search) were also tried here, first on a learned potential. The surface's own atoms could move, but none was added or lost. A structure didn't count if a molecule had come off (but for a hydride that hydrogen bonds hold), if two like added atoms had bonded, if one lay among the held atoms, or if it stood over 6 Å above the starting top. DFT calculated 17 of them and relaxed 5, with PET-MAD-S choosing the optimiser's steps. The lowest in this cell needn't be the real surface's form, nor one that it can reach.", "known_errors": "This surface's values haven't been checked against measurements. On elemental metals, r²SCAN+rVV10 overbound 14 measured adatoms by a mean 12% of their bonds (0.41 eV), and RPBE erred by 5%. Against nine measured enthalpies of reactions among main-group gases, the bare electronic energies were off by a mean 2% (0.16 eV) in r²SCAN+rVV10, 8% in RPBE, 5% in rev-vdW-DF2 and 2% in HSE06. Against four of tungsten's fluorides, which also lack spin–orbit coupling, r²SCAN+rVV10 overbound by a mean 7% (0.9 eV). Removal energies haven't been checked against measurements, and aren't etch rates. They can jump by several eV between coverages, with how well the hole heals. Of about 1,600 whose remaining atoms another calculation also reached, a fifth were over 10% lower with the rest in its lowest known form. RPBE's removal energies can be far below the others'. In one test each on Si, TiN and HfO₂, relaxing the slabs in RPBE at its own volume raised them by 1, 5 and 19% (up to 0.65 eV), which closed under a fifth of that difference. A second search, twice as hard and from another seed, ended over 0.05 eV a cell above or below the first in 3 of 78 plain overlayers, and in 33 of 76 rebuilt layers. Those 33 differed by a median 3% of the mean reaction energy (0.04 eV), and four by over 10%. On the same structures and one k-point, VASP differed from our DFT code by a mean 0.7% in both 173 reaction energies (0.01 eV) and 100 removal energies (0.03 eV). Lower structures can still have been missed. A rebuilt layer's shift of levels depends on the structure that its search ended in, which all the methods share. In 76 such layers a second search moved it by a mean 22% (0.24 eV) in r²SCAN+rVV10, and by up to 2 eV, with a change of sign. It moved 78 plain overlayers' shifts by a mean 4%, and seven of those by 0.05 to 0.5 eV.", "lowest_structure_in_r²SCAN+rVV10": "Back bonds broken in the cell: 3. Added atoms that lie beneath a neighbour, other than H on N, O or a halogen: 0.", "reaction_energies_eV (negative is downhill)": [{"reaction": "1/2 H₂(g) → H(surface)", "mean_from_the_starting_surface": {"r²SCAN+rVV10": -1.56, "RPBE": -1.39, "rev-vdW-DF2": -1.46, "HSE06": -1.59}, "methods_on_its_sign": "they agree", "mean_from_8_to_12_in_the_cell": {"r²SCAN+rVV10": -1.41, "RPBE": -1.25, "rev-vdW-DF2": -1.31, "HSE06": -1.43}}, {"reaction": "H(g) → H(surface)", "mean_from_the_starting_surface": {"r²SCAN+rVV10": -3.9, "RPBE": -3.68, "rev-vdW-DF2": -3.89, "HSE06": -3.85}, "methods_on_its_sign": "they agree"}], "taking_off_an_atom": {"about": "The energy to take one atom of the surface into the gas, alone or with ligands from within 5 Å. PET-MAD-S ranked up to 12 unlike atoms that have enough within that reach, mostly with only their own and the nearest others, and DFT relaxed what the easiest of those left behind. That had no further search, so each value is an upper bound on its reaction's energy in this cell. A lone atom was taken from a modified site. Bonds and moves are net changes, since a like atom can drop into the hole. Only these products were tried.", "from_this_surface": [{"leaves_as": "NH₃(g)", "its_unpaired_electrons_in_r²SCAN+rVV10": 0, "energy_eV": {"r²SCAN+rVV10": 6.61, "RPBE": 5.27, "rev-vdW-DF2": 6.11, "HSE06": 6.4}, "methods_on_the_sign": "they agree", "bonds_cut": {"Si–N": 2, "N–H": 2}, "its_ligands": "It had 1 of its 3 ligands, and took 2 from other atoms.", "atoms_tried": 3, "largest_move_of_the_rest_Å": 0.73}]}, "the_modified_layer": {"about": "All in r²SCAN+rVV10, as means over each group. For the surface's own atoms, two numbers are the values before and after the modification. Bonds are judged by distance. A back bond joins two of the starting surface's atoms, other than H and terminal groups, and counts as broken once it's 25% longer or another atom has gone into it. ICOHP (more negative for a stronger covalent bond, and not a bond energy) and the bond order ICOBI come from our DFT code's own, still provisional projection, and compare only between bonds of the same elements. Bader's charges are left out where their basins are in doubt. Löwdin's depend on the projection, and show only trends.", "added_atoms": [{"atoms": "6 H, bonded to 1 Si", "height_over_those_Å": 1.48, "Bader_charge_e": -0.72, "Löwdin_charge_e": -0.14, "H–Si": {"length_Å": 1.484, "ICOHP_eV": -6.2, "ICOBI": 0.84}}, {"atoms": "6 H, bonded to 1 N", "height_over_those_Å": 0.92, "Bader_charge_e": 0.4, "Löwdin_charge_e": 0.33, "H–N": {"length_Å": 1.01, "ICOHP_eV": -8.63, "ICOBI": 0.86}}], "lowest_and_highest_added_atom_over_the_starting_top_Å": [0.83, 1.94], "mean_distance_to_the_nearest_like_added_atom_Å": {"H": 2.9}, "the_surface's_atoms": [{"atoms": "6 N, bonded to 1 H of the added atoms", "rise_Å": -0.08, "Bader_charge_e": [-2.28, -2.0], "change_of_Löwdin_charge_e": 0.02, "back_bonds_an_atom": {"before": 2.0, "kept": 2.0}, "kept_back_bonds": {"to": "Si", "length_Å": [1.614, 1.713], "ICOHP_eV": [-10.63, -8.35], "ICOBI": [1.145, 0.806]}}, {"atoms": "6 Si, bonded to 1 H of the added atoms", "rise_Å": 0.78, "Bader_charge_e": [3.12, 3.12], "change_of_Löwdin_charge_e": -0.21, "back_bonds_an_atom": {"before": 3.5, "kept": 3.0, "broken": 0.5}, "kept_back_bonds": {"to": "N", "length_Å": [1.666, 1.731], "ICOHP_eV": [-9.27, -7.91], "ICOBI": [0.964, 0.811]}}], "broken_back_bonds_in_the_cell": 3}, "levels_eV": {"about": "The edges are the highest filled and lowest empty levels on the mesh, from the vacuum over the top face. The whole slab's are often states of its untreated back, so the upper half's take only levels with a third or more of their weight above about the starting slab's middle, and can jump by 1 eV or more as a level crosses that share. They are a thin slab's, which may be surface states, and aren't the bulk's ionisation energy or electron affinity.", "edges": {"r²SCAN+rVV10": {"before": {"whole_slab": [-5.14, -3.24], "upper_half": [-5.14, -3.24]}, "after": {"whole_slab": [-5.45, -0.76], "upper_half": [-5.45, -0.76]}}, "HSE06": {"before": {"whole_slab": [-5.7, -2.94], "upper_half": [-5.7, -2.94]}, "after": {"whole_slab": [-6.06, -0.69], "upper_half": [-6.06, -0.69]}}}, "rise_of_the_vacuum_level_over_the_held_atoms'_potential": {"r²SCAN+rVV10": -1.39, "RPBE": -1.28, "rev-vdW-DF2": -1.37, "HSE06": -1.45}}, "other_structures": {"others_that_r²SCAN+rVV10_relaxed_to_within_0.01_to_0.2_eV_a_cell": 0}, "structure": {"about": "Relaxed in r²SCAN+rVV10, in Cartesian Å, and without its 36 deepest atoms.", "cell": [[11.558, 0.0, 0.0], [-1.572, 11.451, 0.0], [0.0, 0.0, 26.0]], "added": ["H 3.42 7.19 10.32", "H -0.95 11.01 10.32", "H 1.24 9.10 10.32", "H 9.99 1.47 10.32", "H 7.80 3.38 10.32", "H 5.61 5.28 10.32", "H 2.18 2.99 9.21", "H 4.99 10.62 9.21", "H 4.37 1.08 9.21", "H 9.36 6.81 9.21", "H 7.18 8.72 9.21", "H -0.01 4.90 9.21"], "others": ["Si 1.33 9.22 8.84", "Si 3.51 7.31 8.84", "Si -0.86 11.12 8.84", "Si 5.70 5.40 8.84", "Si 7.89 3.49 8.84", "Si 10.08 1.58 8.84", "N 9.52 3.15 8.38", "N 5.15 6.97 8.38", "N 7.34 5.06 8.38", "N 0.15 1.24 8.38", "N 2.96 8.88 8.38", "N 0.77 10.79 8.38", "N 4.76 10.98 8.29", "N 6.95 9.07 8.29", "N 4.15 1.43 8.29", "N 9.14 7.16 8.29", "N -0.23 5.25 8.29", "N 1.96 3.34 8.29", "N 9.02 0.40 8.15", "N 6.83 2.31 8.15", "N 4.65 4.22 8.15", "N 9.64 9.94 8.15", "N 0.27 8.03 8.15", "N 2.46 6.13 8.15", "Si 7.38 0.73 7.67", "Si 8.00 10.27 7.67", "Si 5.19 2.64 7.67", "Si 0.82 6.46 7.67", "Si 10.19 8.36 7.67", "Si 3.01 4.55 7.67", "Si 3.86 9.91 7.31", "Si 6.05 8.00 7.31", "Si 3.24 0.36 7.31", "Si 8.24 6.09 7.31", "Si 10.42 4.18 7.31", "Si 1.05 2.27 7.31", "N 2.73 10.82 6.36", "N 4.92 8.91 6.36", "N 2.12 1.28 6.36", "N 7.11 7.00 6.36", "N 9.30 5.09 6.36", "N -0.07 3.18 6.36", "N 7.25 0.60 5.95", "N 7.87 10.14 5.95", "N 5.06 2.51 5.95", "N 0.69 6.32 5.95", "N 10.06 8.23 5.95", "N 2.88 4.42 5.95", "Si 6.14 1.52 5.00", "Si 6.75 11.06 5.00", "Si 3.95 3.42 5.00", "Si 8.94 9.15 5.00", "Si -0.43 7.24 5.00", "Si 1.76 5.33 5.00", "Si 2.61 10.73 4.63", "Si 4.80 8.82 4.63", "Si 2.00 1.19 4.63", "Si 6.99 6.91 4.63", "Si 9.18 5.00 4.63", "Si -0.19 3.10 4.63"]}, "second_search": {"method": "A random sample of series was searched again, twice as hard and from another seed, with the same DFT. The rest of this record is the first search's.", "lowest_structure_in_r²SCAN+rVV10": "Back bonds broken in the cell: 3. Added atoms that lie beneath a neighbour, other than H on N, O or a halogen: 0.", "mean_energy_of 1/2 H₂(g) → H(surface), eV": {"r²SCAN+rVV10": -1.56, "RPBE": -1.39, "rev-vdW-DF2": -1.46}, "rise_of_the_vacuum_level_eV": {"r²SCAN+rVV10": -1.39, "RPBE": -1.28, "rev-vdW-DF2": -1.37}}, "run_times": ["r²SCAN+rVV10 relaxation of the starting surface in our DFT code, with other functionals' single points (96 atoms): 328 s on 16 vCPUs (AMD EPYC).", "r²SCAN+rVV10 relaxations of a gas in our DFT code, with other functionals' single points, 3 runs (1 to 4 atoms): 29 to 164 s each on 8 vCPUs (AMD EPYC).", "relaxations with the treatment undone, on the learned potential PET-MAD-S (1.6): 56 s on 16 vCPUs (AMD EPYC).", "HSE06 single points in our DFT code, from r²SCAN+rVV10's states (96 atoms): 635 s on 32 vCPUs (Intel Xeon).", "basin hopping on the learned potentials PET-MAD-XS and PET-MAD-S (1.6), 5 runs (108 atoms): 2,674 to 4,806 s each on 16 vCPUs (AMD EPYC, Intel Xeon).", "random changes to structures, with no calculation, 2 runs: 8 s each on 4 vCPUs (AMD EPYC, Intel Xeon).", "relaxations with a learned potential, and not DFT, 4 runs (108 atoms): 1 to 30 s each on one shared H100.", "r²SCAN+rVV10 relaxations of a coverage's candidates in our DFT code, with other functionals' single points, 2 runs (108 atoms): 1,923 to 3,930 s each on 16 vCPUs (Intel Xeon).", "r²SCAN+rVV10 relaxations of the surfaces that products leave behind, in our DFT code, with other functionals' single points (104 atoms): 498 s on 16 vCPUs (AMD EPYC).", "HSE06 single points in our DFT code, from r²SCAN+rVV10's states (108 atoms): 42 s on one H100."]}